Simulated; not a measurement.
{"step": "SiBr2CH3* → SiBrCH3* + Br*", "face": "ScSi(010)", "about": "Part of a network of reactions for the thermal atomic layer deposition of ScSi on itself. The slab was cut from the crystal at rev-vdW-DF2's lattice (a = 3.975, b = 9.870, c = 3.658 Å), and is 7.6 Å thick, with its lowest 50% of atoms held and Sc and Si outermost. In rev-vdW-DF2 it had the lowest surface energy of 26 endings of 9 low-index faces that aren't polar, each in its smallest cell, at chemical potentials midway between those of the film's equilibria with its two neighbouring solids. In rev-vdW-DF2's tests of this slab with Cl, CO and an adatom, a finer k-mesh than the energies' moved an energy of adsorption by up to 0.01 eV (0.6%), a wider cell (where the site was the same) by 0.007 eV (0.3%), and more held layers by 0.02 eV (1.1%), where the percentages are of those energies' mean size. Its low work function can bring the program's warning of density in the vacuum, but 7.5 Å more vacuum moved the energies of HN(CH₃)₂, CH₃ and Br by at most 0.001 eV (0.1% of their binding).", "method": "Plane-wave PAW DFT in our DFT code. rev-vdW-DF2 made the structures and vibrations, from starts that learned potentials proposed, and r²SCAN+rVV10, optB88-vdW and RPBE are single points on those structures. optB88-vdW is close kin to rev-vdW-DF2, so their agreement shows little, and RPBE has no dispersion, so it binds large fragments too weakly. A star marks what is adsorbed. Each fragment is alone in its cell on a clean face, where a film that grows is crowded and rough. Energies are electronic, with no zero-point energy unless they say so. The slab is Sc32Si32, with its lowest 32 atoms held, in a cell of 1.16 nm² by 25 Å, with a dipole correction. Its k-mesh is 2×2 shifted for structures and 3×3 for energies, which are extrapolated from a Gaussian smearing of 0.2 eV. Each energy had a search for lower electronic states. rev-vdW-DF2's also tested for a magnet, and the other methods have spin only where it found one. Wavenumbers are with the slab held still, so by the reduced mass the stretch of a bond to one of its atoms is too low, by up to about half where that atom is much the lighter. Reactants and products are each at their lowest found, and apart, from runs that aren't among those timed here. Atoms count as bonded within 1.22 times the sum of their covalent radii plus 0.1 Å, and hollows of different stacking aren't told apart.", "search": "The learned potential PET-MAD began 18 scans and 40 guesses with the bonds half made, and refined the lowest. Another learned potential climbed from 32 copies of the lowest tops. DFT tried 2 of the lowest paths, and a lower one may exist. Moves between sites and conformers are taken to be faster than the step. One calculator jumped between all these structures, which is the likely cause of any warning on its trajectory's energy.", "known_errors": ["Against 15 barriers of small molecules on Ru, Rh, Ir and NiAl, derived from measurements (three are those of functionals that match molecular beams, one of them RPBE), the mean absolute error was 0.41 eV (46% of the mean size) in rev-vdW-DF2, 0.50 (55%) in r²SCAN+rVV10, 0.35 (39%) in optB88-vdW and 0.16 (18%) in RPBE. On average rev-vdW-DF2 put the 7 from the gas 0.56 eV (77%) too low, the 5 splittings on the surface 0.29 eV (31%) too low and the 3 recombinations 0.28 eV (22%) too high. In rev-vdW-DF2, 29 differences between them of over 0.2 eV (0.87 on average) were 58% off, and 86% had the right sign. So rev-vdW-DF2 missed our pass mark (0.2 eV and 25%, with differences under 50% off and 85% right in sign). RPBE met it. Trends between faces are barely tested. No measured case had a halogen, a precursor or a large ligand, or was on Mo or a silicide.", "A random 162 steps were searched again on PET-MAD alone, about three times as hard and from another seed. In rev-vdW-DF2 its top was over 0.1 eV lower (about 14% of a typical barrier) in 24, and that much higher in 11. Only 10 of the lower ones were converged saddles that lead to the products, and those were at most 0.5 eV lower.", "As a test of the program alone, VASP made r²SCAN+rVV10 single points on the same structures for 1099 steps of smaller fragments without spin. Its barriers differed from our DFT code's by a mean 0.004 eV (0.6% of their mean size), and by at most 0.03."], "outcome": "In DFT a rough band between a minimum of the reactants and one of the products showed no saddle above both, so the top is the highest minimum on it.", "reaction_energy_eV": {"rev-vdW-DF2": 0.46, "r²SCAN+rVV10": 0.39, "optB88-vdW": 0.35, "RPBE": 0.31, "range": "0.15 eV, 40% of their mean size (0.11 eV without RPBE)", "signs": "agree"}, "in_rev-vdW-DF2": {"apart": {"SiBr2CH3*": "C to 1 Sc; H to 1 Sc; Si to 2 Sc; Br to 2 Sc", "Br*": "Br to 2 Sc", "SiBrCH3*": "C to 1 Sc; H to 1 Sc (×2); Br to 1 Sc"}, "along_the_path": {"before": {"eV_against_the_top_on_the_structures_mesh": 0.0, "parting_Si5–Br6_Å": 2.6, "bonded": "Si to 1 Sc; Br to 2 Sc; Br to 1 Sc"}, "top": {"eV_against_the_top_on_the_structures_mesh": 0.0, "parting_Si5–Br6_Å": 2.6, "bonded": "Si to 1 Sc; Br to 2 Sc; Br to 1 Sc"}, "after": {"eV_against_the_top_on_the_structures_mesh": -0.05, "parting_Si5–Br6_Å": 3.38, "bonded": "Si to 1 Sc; Br to 2 Sc; Br to 1 Sc"}}, "at_the_top": {"bonds_to_the_slab_Å": {"Si5–Sc(s)": [2.76], "Br6–Sc(s)": [2.82, 3.1], "Br7–Sc(s)": [2.75]}, "own_bonds_Å": {"C1–H2": 1.1, "C1–H3": 1.1, "C1–H4": 1.1, "C1–Si5": 1.9, "Si5–Br6": 2.6, "Si5–Br7": 2.48}, "bader_charge_e": -0.98, "bader_charges_e": {"C1": -0.7, "H2": 0.02, "H3": 0.01, "H4": 0.01, "Si5": 1.01, "Br6": -0.67, "Br7": -0.66}, "work_function_eV": {"clean": 2.93, "with_it": 3.39}, "d_band_centre_of_the_bonded_atoms_when_clean_eV": 1.38, "largest_move_of_a_slab_atom_Å": 0.14, "wavenumbers_cm-1": "30 39 40 84 103 108 111 139 174 197 206 242 628 726 737 1215 1391 1397 2918 2992 3025", "structure_Å": "C1 0.00 0.00 4.22; H2 -0.85 -0.17 4.90; H3 0.85 -0.62 4.55; H4 0.30 1.06 4.29; Si5 -0.33 -0.42 2.39; Br6 -2.60 0.84 2.44; Br7 -1.35 -2.63 2.82; Sc(s) 1.14 -0.47 0.06; Sc(s) -4.16 -0.44 0.08; Sc(s) -1.77 2.15 0.09; Sc(s) -1.29 -3.15 0.11"}}, "notes": ["In rev-vdW-DF2, r²SCAN+rVV10, optB88-vdW, RPBE the top lies below the reactants or the products, so the barrier is at least the rise to the higher of those."], "notes_on_the_results": {"doubts": ["The minimum just after the top lies 0.87 eV below the products apart, so the way back from there is that much higher."]}, "run_times": ["a search for a fragment's poses with the learned potential PET-MAD (71 atoms): 545 s on 16 vCPUs (Intel Xeon).", "a search for a step's saddles with the learned potential PET-MAD (71 atoms): 1,564 s on 16 vCPUs (AMD EPYC).", "rev-vdW-DF2 search for a saddle and its ends in our DFT code, with the learned potential PET-MAD choosing the steps, 2 runs (71 atoms): 418 to 860 s each on 16 vCPUs (Intel Xeon).", "rev-vdW-DF2 relaxation of a slab in our DFT code (64 atoms): 66 s on 16 vCPUs (Intel Xeon).", "rev-vdW-DF2 single point on a slab in our DFT code, with a search for lower electronic states, 3 runs (64 to 71 atoms): 26 to 292 s each on 16 vCPUs (AMD EPYC, Intel Xeon).", "r²SCAN+rVV10 single point on a slab in our DFT code, with a search for lower electronic states, 2 runs (64 to 71 atoms): 99 to 437 s each on 16 vCPUs (AMD EPYC, Intel Xeon).", "optB88-vdW single point on a slab in our DFT code, with a search for lower electronic states, 2 runs (64 to 71 atoms): 34 to 85 s each on 16 vCPUs (AMD EPYC, Intel Xeon).", "RPBE single point on a slab in our DFT code, with a search for lower electronic states, 2 runs (64 to 71 atoms): 48 to 66 s each on 16 vCPUs (Intel Xeon).", "searches for saddles and their ends with a learned potential, and not DFT (71 atoms): 7 s on one shared H100.", "rev-vdW-DF2 force constants of an adsorbate by finite differences in our DFT code, 2 runs (71 atoms): 293 to 342 s each on 16 vCPUs (AMD EPYC)."]}